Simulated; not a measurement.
{"formula": "Ca5CoO6", "space_group": "C2/m", "property": "relaxed structure and formation energy", "method": {"name": "r²SCAN+U (U = 2.3 eV on Co)", "program": "dft", "known_error": "On oxides and halides with a U in our tests, it missed measured formation enthalpies by 0.03 eV per atom and volumes by 1% on average. Its competing phases and elements may have used any of our builds. Put on one zero, their energies agreed within 0.13 meV per atom in nine of ten, but about one magnetic run in fifty ended in another state."}, "notes": ["A learned potential took the relaxation's first steps, and DFT finished it. No distortion of lower symmetry was looked for, except any that an order of spins or orbitals brings, so the crystal may be unstable against one.", "The hull is built from a list of measured and predicted phases of these elements, in the same method. Most of those were relaxed by a learned potential and then loosely by DFT, which in a few left the potential's cell as it was.", "The energies of the metals with a U, and of O₂, F₂ and Cl₂, each have a shift that is fitted to measured formation enthalpies.", "A label such as Ca1 counts that element's sites, in the structure's order.", "The formation energy is relative to fcc Ca, Co's fitted energy and O₂'s fitted energy.", "In our tests on oxides, the gap in r²SCAN with a U missed measured ones by 0.5 eV on average, and was about as often too wide as too narrow.", "r²SCAN+U can choose the wrong magnetic order, or give one to a crystal that really has none."], "caution": "Some of these results are doubtful; see the notes after them.", "values": {"formation_energy_eV_per_atom": -2.91, "energy_above_hull_meV_per_atom": 39, "band_gap_eV": 3.21, "gap_is_direct": false, "least_direct_gap_eV": 3.25, "density_g_per_cm3": 3.77, "volume_Å3_per_atom": 13.03, "magnetic_order": "ferromagnetic", "kind_of_order_is_decided_in_this_method": false, "net_moment_μB_per_formula_unit": 3.0, "dimensions_of_bonding": 3, "is_polar": false, "nearest_neighbours_Å": {"Co–O": 2.27, "Ca–O": 2.33}, "neighbours": {"Ca1": "6 O (4 at 2.34 and 2 at 2.43 Å) [CaO₆ octahedron]", "Ca2": "6 O (2 at 2.33, 2 at 2.34 and 2 at 2.44 Å) [CaO₆ octahedron]", "Ca3": "6 O at 2.36 Å [CaO₆ octahedron]", "Co": "6 O (2 at 2.27 and 4 at 2.29 Å) [CoO₆ octahedron]", "O1": "1 Co at 2.27 Å and 5 Ca (2 at 2.33, 2 at 2.36 and 1 at 2.43 Å)", "O2": "1 Co at 2.29 Å and 5 Ca (2 at 2.34, 2 at 2.36 and 1 at 2.44 Å)"}, "shortest_distances_of_other_pairs_Å": {"Ca–Ca": 3.28, "Ca–Co": 3.31}, "lowest_mixture_of_other_formulas": [{"formula": "CaO", "space_group": "Fm-3m", "share_of_atoms": 0.833, "formation_energy_eV_per_atom": -3.293, "structure_is_from": "the Materials Project"}, {"formula": "CoO", "space_group": "P6_3mc", "share_of_atoms": 0.167, "formation_energy_eV_per_atom": -1.233, "structure_is_from": "the Materials Project"}], "energy_above_that_mixture_meV_per_atom": 39}, "structure": {"cell": {"a": 5.76, "b": 10.001, "c": 5.757, "beta": 109.44}, "sites": [["Ca", "2a", 0, 0, 0], ["Ca", "4g", 0, 0.3361, 0], ["Ca", "4h", 0, 0.1675, 0.5], ["Co", "2d", 0, 0.5, 0.5], ["O", "4i", 0.2593, 0, 0.7417], ["O", "8j", 0.2434, 0.3385, 0.7457]], "relaxed_in": "r²SCAN+U (U = 2.3 eV on Co)", "before_relaxation": {"source": "a calculated one from the Alexandria database", "space_group": "C2/m", "cell": {"a": 5.813, "b": 10.095, "c": 5.805, "beta": 109.36}, "sites": [["Ca", "2a", 0, 0, 0], ["Ca", "4g", 0, 0.3364, 0], ["Ca", "4h", 0, 0.1675, 0.5], ["Co", "2d", 0, 0.5, 0.5], ["O", "4i", 0.2594, 0, 0.7413], ["O", "8j", 0.244, 0.3384, 0.7461]]}}, "notes_on_the_results": {"notes": ["Another state ties with parallel spins, which are shown by convention.", "The lowest orders that were compared lie within 1 meV per magnetic atom of each other, so in this method the crystal would order only below about 10 K, if at all, unless other pairs of spins couple more strongly.", "Through their 6 O, Ca1 and Ca2 each share edges with 10 Ca and 2 Co, and corners with 4 Ca (Ca–O–Ca 176 to 177°) and 2 Co. Through its 6 O, Ca3 shares edges with 9 Ca and 3 Co, and corners with 6 Ca (Ca–O–Ca 176 to 177°). Through its 6 O, Co shares edges with 12 Ca, and corners with 6 Ca.", "The CoO in the mixture lies 4 meV per atom below its usual form, which is in space group Fm-3m (COD 1533087).", "The magnetic order is undecided, since the lowest states are too close to rank with confidence.", "The gap depends on the order: in r²SCAN+U and on the same k-points, another state, with opposed spins and no net moment, has a gap that is 0.14 eV wider.", "Occupations of the d shells' natural orbitals, out of 1 for each spin, with U = 2.3 eV on Co: Co, majority 1.00 × 5 and minority 0.99 × 2, 0.11 × 2, 0.04.", "The electrons with a U may settle in several states, and this is the lowest that a search found in this cell.", "The band gap is indirect, from the zone-boundary point k = (0, 1, 0) to a point near k = (0.6, 0, −0.47). Both edges of the gap belong to the minority spin. The least direct gap within one spin lies at the zone-boundary point k = (0, 1, 0). Here k is in the reciprocal axes of the conventional cell."]}, "run_times": {"relaxation_and_ground_state": ["The learned potential PET-OMat, first guess at the structure, which DFT may not use (12 atoms): 8 s on 4 vCPUs (AMD EPYC).", "r²SCAN+U single point, 10 runs: from 10 s (12 atoms, 4×4×4 k-mesh, light settings) to 25 s (12 atoms, 4×4×4 k-mesh, spin-polarised) on 4 vCPUs (AMD EPYC), summing to 3.1 min.", "r²SCAN+U single point, 5 runs (spin-polarised): from 9 s (24 atoms, 32 k-points, light settings) to 25 s (24 atoms, 147 k-points) on 16 vCPUs (AMD EPYC), summing to 77 s.", "r²SCAN+U search for the lowest filling of the orbitals, 2 runs (12 atoms, 3×3×3 k-mesh, spin-polarised, light settings): 13 s to 1.8 min each on 4 vCPUs (AMD EPYC).", "r²SCAN+U relaxation (12 atoms, 4×4×4 k-mesh, spin-polarised, 5 steps): 18 s on 16 vCPUs (AMD EPYC).", "r²SCAN+U single point with band energies, 3 runs (12 atoms, 294 k-points, spin-polarised): from 14 s (bands at 19 k-points) to 26 s (bands at 45 k-points) on 16 vCPUs (AMD EPYC), summing to 63 s.", "Together these used 63 vCPU-minutes."]}}